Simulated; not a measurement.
{"formula": "LaMgAuGa2", "space_group": "Imm2", "property": "Mössbauer parameters", "of": {"nucleus": "197Au"}, "method": {"name": "r²SCAN", "program": "dft", "known_error": "Those of linear gold(I) were 11 to 38% too small, and those of square-planar gold(III) up to 1.9 mm/s off, most of all where the measured one is near zero."}, "notes": ["Spin–orbit coupling is left out, which can move the gradients at and beside Au. In our tests it moved some heavy elements' by next to nothing, and Bi's in Bi₂Se₃ by over half.", "The line was fitted to shifts from −1.47 to +2.45 mm/s, so one outside that range may be further off."], "values": {"sites": {"Au": {"isomer_shift_mm_per_s": null, "quadrupole_splitting_mm_per_s": 1.52, "Vzz_1e21_V_per_m2": 14.3, "asymmetry": 0.07, "Vzz_axis": "along a"}}}, "structure": {"cell": {"a": 4.268, "b": 4.392, "c": 11.463}, "sites": [["La", "2a", 0, 0, 0], ["Mg", "2b", 0, 0.5, 0.2573], ["Au", "2a", 0, 0, 0.6209], ["Ga", "2a", 0, 0, 0.3975], ["Ga", "2b", 0, 0.5, 0.7571]], "relaxed_in": "r²SCAN", "starting_structure": "a calculated one from the Alexandria database"}, "ground_state": {"method": "r²SCAN", "program": "dft", "energy_above_hull_meV_per_atom": 40, "magnetic_order": "none"}, "notes_on_the_results": {"notes": ["The parameters are for atoms at rest. Velocities are for the γ ray of 77.3 keV. The splitting has the sign of eQVzz, for the ground level's tabulated quadrupole moment Q of +547 mb (Stone, IAEA, INDC(NDS)-0833, 2021).", "At Au the isomer shift comes out as +4.81 mm/s.", "By Löwdin's projections in the DFT code, Au's d orbitals hold 9.62 electrons, and dxy + dx²−y² − (dxz + dyz)/2 − dz² is −0.03, with z along the axis of Vzz. These counts move charge from anions to cations, so they compare only between sites with like neighbours, and to about 0.03 electron. A positive imbalance makes Vzz more positive, but uneven p orbitals, which aren't counted, often outweigh it.", "The isomer shift is against a source in Pt, from the density at the nucleus by a straight line that is fitted to the measured shifts of 12 sites. It misses those by nearly a fifth of their range, so the shift isn't given as a value."]}, "run_times": {"this_property": ["r²SCAN single point with electric field gradients (5 atoms, 3,840 k-points): 36 s on 4 vCPUs (AMD EPYC).", "r²SCAN single point with electric field gradients on a coarser k-mesh as a check (5 atoms, 1,920 k-points): 92 s on 4 vCPUs (Intel Xeon).", "r²SCAN single point (5 atoms, 864 k-points): 37 s on 4 vCPUs (Intel Xeon).", "Together these used 11 vCPU-minutes."]}}